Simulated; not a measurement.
{"formula": "BeH2", "space_group": "Ibam", "property": "a first look at the mean thermal expansion and, from orthorhombic up, each axis's", "method": {"name": "quasi-harmonic phonons in a learned potential, starting from the crystal as relaxed in r²SCAN", "program": "the learned potential PET-OMAD", "settings": {"potential": "PET-OMAD"}, "run_in": "PET-OMAD", "by_quantity": ["bulk modulus: PET-OMAD, Reuss's bound at 300 K, on a structure that the potential relaxed and DFT didn't", "Grüneisen parameter: PET-OMAD, quasi-harmonic to first order, on a structure that the potential relaxed and DFT didn't, at 300 K", "heat capacity: PET-OMAD, quasi-harmonic to first order, at constant pressure, on a structure that the potential relaxed and DFT didn't, at 300 K", "linear thermal expansion: PET-OMAD, quasi-harmonic to first order, on a structure that the potential relaxed and DFT didn't, at 300 K; a mean over directions"], "in_general": "The potential, not DFT, relaxes the crystal, whose phonons are calculated with it pulled and pushed. Grüneisen's relation gives the expansion, at the volume of 0 K. A potential's phonons can change erratically with strain. Which axis expands most is often wrong. The potential gives the forces and stresses. Our own scripts relax the crystal and take its compliance and force constants by finite differences, phonopy interpolates those, and the scripts sum over the modes.", "caveats": ["In our test PET-OMAD ranked the axes rightly for only 11 of 22 crystals. It leaves out electrons, spins, defects, melting and other changes of phase, and any anharmonicity beyond the modes' shift with strain.", "This first-order formula was chosen here over the full quasi-harmonic one because it matched measured expansions better, and this crystal may have been among those compared."]}, "caution": "Some of these results are doubtful; see the notes after them.", "values": {"mean_linear_thermal_expansion_at_300_K_by_a_learned_potential_in_10⁻⁶/K": 19.2, "mean_linear_thermal_expansion_from_300_to_1000_K_by_a_learned_potential_in_10⁻⁶/K": null, "mean_Grüneisen_parameter_at_300_K_by_a_learned_potential": 0.58, "thermal_pressure_coefficient_at_300_K_by_a_learned_potential_in_MPa/K": 1.27, "Reuss_bulk_modulus_at_300_K_by_a_learned_potential_in_GPa": "20.6 (and 27.8 at 0 K without vibrations)", "heat_capacity_at_constant_pressure_at_300_K_by_a_learned_potential_in_J/(K·mol_of_atoms)": 10.2, "thermal_expansion_along_a_at_300_K_by_a_learned_potential_in_10⁻⁶/K": 38.2, "thermal_expansion_along_b_at_300_K_by_a_learned_potential_in_10⁻⁶/K": 0.6, "thermal_expansion_along_c_at_300_K_by_a_learned_potential_in_10⁻⁶/K": 19.0}, "structure": {"cell": {"a": 4.102, "b": 8.953, "c": 7.635}, "sites": [["Be", "4a", 0, 0, 0.25], ["Be", "8j", 0.1225, 0.1681, 0], ["H", "8j", 0.2228, 0.8109, 0], ["H", "16k", 0.2252, 0.0883, 0.1518]], "relaxed_in": "r²SCAN", "starting_structure": "a measured one from the Crystallography Open Database"}, "notes_on_the_results": {"notes": ["Thermal expansion, quasi-harmonic to first order, in the learned potential PET-OMAD, which learned PBEsol. The potential itself relaxed the crystal, to 7.33 Å³ per atom, and every value here is for that structure, which DFT didn't relax. The phonons are on a dense mesh, with the crystal pulled and pushed a little. The axes are those of its cell in Ibam, with a = 4.00, b = 8.74 and c = 7.55 Å. The values along them are very unsure: the length of our pulls alone can part two equivalent directions by 10 × 10⁻⁶/K, as it did when hcp Zr was treated as orthorhombic. In our test PET-OMAD ranked the axes rightly for only 11 of 22 crystals. It leaves out electrons, spins, defects, melting and other changes of phase, and any anharmonicity beyond the modes' shift with strain.", "At 300 K the mean linear coefficient is 19.2 × 10⁻⁶/K: 38.2 along a, 0.6 along b and 19.0 along c. The mean coefficient is 7.0 at 100 K, 14.7 at 200 K, 22.7 at 400 K and 25.6 at 500 K. By 700 K its length along an axis has changed by over 1.7%, beyond which this first-order theory isn't trusted. At face value, and if the crystal stays solid, it gives an average of 27.8 from 300 to 1000 K, which isn't counted as a result. The modes and the stiffness are kept as at 0 K, so a real crystal's coefficient usually rises further when hot.", "At 300 K the coefficient is the mean Grüneisen parameter, 0.58, times the heat capacity, 2.18 J/(K cm³), over three times the bulk modulus, 22.0 GPa by Reuss's bound, all at the volume that zero-point motion gives at 0 K. The first two multiply to the thermal pressure coefficient, by which the pressure rises at fixed volume: 1.27 MPa/K.", "The lowest third of the modes, at 309 cm⁻¹ on average and with 76% of their kinetic energy on Be, have a Grüneisen parameter of 0.73, and add 16.4 × 10⁻⁶/K to the mean coefficient. For the middle third (829 cm⁻¹, 84% on H) those are 0.24 and 2.4, and for the highest (1685 cm⁻¹, 92% on H) 0.52 and 0.4.", "If the cell were held, the thermal pressure would grow by 1.64 along a, 0.29 along b and 1.63 along c, in MPa/K. The compliances that turn that into strain, at the volume of 0 K, are S₁₁ = 23.5, S₂₂ = 14.6, S₃₃ = 12.1, S₁₂ = −0.56, S₁₃ = −0.15 and S₂₃ = −1.68 per TPa.", "Zero-point motion changes the static crystal's volume by +5.27%, and warming to 300 K by a further +0.93%. That takes the bulk modulus from the static crystal's 27.8 GPa to 20.6. The heat capacity at 300 K is 10.1 J/(K·mol of atoms) at constant volume, and 10.2 at constant pressure."], "on_the_method": {"caveats": ["The phonons are on a dense mesh, with the crystal pulled and pushed a little. The axes are those of its cell in Ibam, with a = 4.00, b = 8.74 and c = 7.55 Å. The values along them are very unsure: the length of our pulls alone can part two equivalent directions by 10 × 10⁻⁶/K, as it did when hcp Zr was treated as orthorhombic."]}}, "run_times": {"this_calculation": ["The learned potential PET-OMAD, relaxation (18 atoms): 9 s on 4 vCPUs (Intel Xeon).", "The learned potential PET-OMAD, relaxation, and quasi-harmonic phonons in supercells (18-atom unit cell): 2.6 min on 4 vCPUs (Intel Xeon).", "Together these used 11 vCPU-minutes."]}}